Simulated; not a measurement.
{"molecule": "RuCl3Br", "what": "The cross section and rate for the ionisation of bromotrichlororuthenium by electrons, with its polarisability, in the gas", "formula": "BrCl3Ru", "about": "Each species is calculated as one molecule in vacuum, in its lowest form found. Molecules are chosen to fill series, and some have never been made.", "series": ["The ions of MCl3Br, in the gas", "The ions of RuCl3X, in the gas", "The ions of RuClₙBr, in the gas", "The ions of RuCl₄₋ₙBrₙ, in the gas"], "method": {"structure": "The lowest form found of the neutral, a singlet, from starts that the learned potential OrbMol-v2 proposed. It was relaxed in ωB97X-D3(BJ), in PySCF.", "cross_section": "The binary-encounter-Bethe (BEB) model of Kim and Rudd (Phys. Rev. A 50, 3954), a formula with no fitted constant, on the binding and kinetic energies of Hartree–Fock orbitals from PySCF 2.15.1. Those are in def2-TZVP. The level with the largest share (69%) of the orbital that ωB97X-D3(BJ)'s ion lacks is moved to ωB97M-V's vertical ionisation energy, as is any that lies above that, and the others keep Hartree–Fock's energies, which are often too deep. The rates depend strongly on those levels, so they're rougher than the peak. It's the total over all the ions that a collision gives, but leaves out excitation followed by autoionisation. Orbitals of like energies are listed together. Atoms beyond Ne have that basis uncontracted, and SBKJC core potentials, after Huo and Kim (Chem. Phys. Lett. 319, 576). Ionisation from those cores is left out.", "on_G₀W₀'s_levels": "The same sum, on ωB97X-D3(BJ)'s orbitals in that basis, with their binding energies from PySCF's G₀W₀ (density-fitted, by analytic continuation), and with no level moved. Each estimates a band of the photoelectron spectrum, without spin–orbit coupling, though beyond about 20 eV a real band often breaks up into satellites. Levels that DFT puts deeper than 40 eV only keep DFT's energies, and are marked so. A level's make-up is Löwdin's, in the free atoms' orbitals.", "dipole_and_polarisability": "ωB97M-V without its VV10 term, in PySCF, with all electrons in x2c-TZVPPall and diffuse functions. The polarisability is the electronic part alone, from the dipole in small static fields."}, "checks_against_measurements": ["On 1 measured peak cross section of a transition metal's compound, BEB on Hartree–Fock's levels is off by 0.30 Å² (2.0%), but that is too few to judge. BEB on G₀W₀'s levels is off by 9.7%.", "The rates, and the cross sections away from the peak, aren't checked.", "On 23 measured first photoelectron bands of transition metals' compounds (mostly closed shells), G₀W₀ is off by a mean of 0.25 eV (2.6%) and at most 0.7 eV, which passes the limit of 5% that was set beforehand. Their deeper levels aren't checked.", "On 16 measured polarisabilities (of hydrides, halides, three metallocenes and OsO4), ωB97M-V is off by a mean of 0.31 Å³ (3.6%), which passes the limit of 6% that was set beforehand, as do its trends. It had no case like this one, so this counts as unchecked."], "doubts": ["Some of these results are doubtful; see the notes after them."], "vertical_ionisation_energy_eV": {"ωB97M-V": 9.71, "PBE0-D3(BJ)": 9.35, "r²SCAN-D4": 9.01, "B2GP-PLYP-D3(BJ)": 9.12, "CCSD(T)": 9.4}, "Hartree–Fock_orbitals_[binding_eV,kinetic_eV,electrons]": [[11.7, 33.6, 4, "moved to the ionisation energy"], [12.5, 27.6, 4], [13.0, 24.4, 2], [13.9, 22.4, 6], [14.5, 24.1, 2], [15.5, 32.1, 2], [15.8, 35.0, 4], [17.7, 55.9, 4], [28.7, 14.7, 2], [30.1, 16.2, 6], [64.9, 60.4, 6], [92.5, 37.5, 2]], "BEB_cross_section_Å²": {"10 eV": 0.0784, "12 eV": 0.646, "15 eV": 2.25, "20 eV": 6.29, "30 eV": 11.7, "50 eV": 16.0, "70 eV": 16.9, "100 eV": 16.4, "200 eV": 12.9, "500 eV": 7.52, "1000 eV": 4.55}, "its_peak": {"eV": 72, "Å²": 16.9}, "BEB_rate_coefficient_for_Maxwellian_electrons_m³_per_s": {"kT = 2 eV": {"value": 3.9e-16, "with_the_methods'_highest_and_lowest_ionisation_energies": [3.9e-16, 5.5e-16]}, "kT = 3 eV": {"value": 3.3e-15, "with_the_methods'_highest_and_lowest_ionisation_energies": [3.3e-15, 4e-15]}, "kT = 5 eV": {"value": 2.2e-14, "with_the_methods'_highest_and_lowest_ionisation_energies": [2.2e-14, 2.5e-14]}, "kT = 10 eV": {"value": 1.2e-13, "with_the_methods'_highest_and_lowest_ionisation_energies": [1.2e-13, 1.2e-13]}}, "on_G₀W₀'s_levels": {"G₀W₀_levels_[binding_eV,kinetic_eV,electrons,make-up]": [[9.8, 48.7, 4, "37% Ru 4d, 37% Cl 3p"], [11.4, 23.3, 4, "49% Br 4p, 48% Cl 3p"], [11.9, 24.7, 2, "100% Cl 3p"], [12.7, 22.2, 6, "79% Cl 3p"], [13.4, 24.2, 2, "50% Cl 3p, 34% Br 4p"], [14.1, 35.5, 2, "52% Cl 3p, 34% Ru 4d"], [14.1, 40.7, 4, "50% Ru 4d, 42% Cl 3p"], [14.3, 39.7, 4, "50% Cl 3p, 47% Ru 4d"], [24.5, 15.1, 2, "91% Br 4s"], [25.4, 16.3, 6, "90% Cl 3s"], [56.6, 60.4, 6, "99% Ru 4p", "DFT's"], [80.1, 37.6, 2, "98% Ru 4s", "DFT's"]], "BEB_cross_section_Å²": {"10 eV": 0.0513, "12 eV": 0.633, "15 eV": 3.18, "20 eV": 8.09, "30 eV": 14.2, "50 eV": 18.9, "70 eV": 19.6, "100 eV": 18.8, "200 eV": 14.7, "500 eV": 8.49, "1000 eV": 5.11}, "its_peak": {"eV": 70, "Å²": 19.6}, "BEB_rate_coefficient_for_Maxwellian_electrons_m³_per_s": {"kT = 2 eV": 4.7e-16, "kT = 3 eV": 4.2e-15, "kT = 5 eV": 2.8e-14, "kT = 10 eV": 1.4e-13}, "agreement": "Its first level, at 9.75 eV, is within 1% of ωB97M-V's vertical ionisation energy without its spin–orbit shift. Its peak is 16% above that on Hartree–Fock's levels, and its rate at kT = 3 eV is 27% above theirs."}, "in_ωB97M-V": {"dipole_moment_D": 0.19, "mean_polarisability_Å³": 16.8}, "atoms_in_ωB97X-D3(BJ)_Å": "Ru 0.000 0.000 0.000; Cl -0.583 1.594 -1.339; Cl -1.012 0.168 1.903; Cl 2.146 -0.056 0.258; Br -0.644 -1.989 -0.957", "notes_on_the_results": {"doubts": ["The methods disagree on the spin of RuCl3Br: the quintet is lower in r²SCAN-D4, by up to 0.02 eV. The relaxed RuCl3Br is taken as the singlet in every method."]}, "run_times": ["ωB97X-D3(BJ) relaxations of a neutral species, with its vibrations, and its single points in four functionals and with spin–orbit coupling, and its ions at that structure, its Hartree–Fock orbitals and its dipole in small fields, in PySCF (5 atoms): 1,989 s on 8 vCPUs (Intel Xeon).", "a repeat of a neutral's Hartree–Fock orbitals, in PySCF (5 atoms): 24 s on 16 vCPUs (AMD EPYC).", "ωB97X-D3(BJ) single points of a neutral and its cation, with the neutral's Hartree–Fock orbitals and G0W0 levels, in PySCF (5 atoms): 166 s on 4 vCPUs (Intel Xeon)."]}